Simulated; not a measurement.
{"formula": "CaYO(BO3)", "space_group": "Pnma", "property": "core-level shift in X-ray photoemission", "of": {"line": "B 1s", "reference": "ZrB₂, in space group 191"}, "method": {"name": "r²SCAN without spin–orbit coupling, with a core electron taken out of one atom in a supercell of 84 atoms, and the valence electrons relaxed (ΔSCF). Our own script subtracts the reference crystal's result", "program": "VASP 6.6.1, with our DFT code and pydefect 0.10.1 for a charged supercell's images", "known_error": "In our tests on 16 lines of oxides with a gap, 11 shifts were 0.4 to 1.5 eV above the measured ones, by 1.1 on average, and the others, which were Ti's and those of the narrow-gap Bi₂O₂Se, were up to 0.8 below them."}, "notes": ["The hole leaves the supercell charged. The screening part includes a correction of +0.63 eV for its periodic images, with the electrons' permittivity of 3.1 to 3.2 that our DFT code gives in r²SCAN.", "Counted from the valence band's top, as the known error's measurements of such crystals are too, a shift tells as much of that top as of the atom's charge. Counted from the Fermi level, as most spectra are, the line would lie higher by up to that top's real distance from the conduction band. The top is r²SCAN's, whose error differs between kinds of state, so a small shift between two crystals with unlike tops may be the functional's.", "A positive shift is a higher binding energy than the reference's. The initial-state part is from the level's depth in the ground state, and the screening part is positive where the hole is screened less well than in the reference. Satellites, vibrations and surfaces are left out.", "The level's depth is from the crystal's own cell, and the screening part from two runs of the supercell with the same settings, with the hole and without. There the hole's atom is a species of its own, and the others may have softer PAW files.", "The reference was calculated at its measured structure.", "The remaining notes are on the crystal's structure and ground state.", "The gap in r²SCAN is typically 20 to 30% too narrow, by our tests."], "values": {"binding_energy_from_the_valence_band_top_eV": 189.06, "binding_energy_shift_eV": 1.16, "initial_state_part_eV": -1.74, "screening_part_eV": 2.9, "counted_from": "the valence band's top", "reference_counted_from": "the Fermi level"}, "structure": {"cell": {"a": 10.445, "b": 3.58, "c": 9.599}, "sites": [["Ca", "4c", 0.0834, 0.25, 0.1698], ["Y", "4c", 0.1126, 0.25, 0.5875], ["B", "4c", 0.1997, 0.25, 0.8685], ["O", "4c", 0.0065, 0.25, 0.3856], ["O", "4c", 0.0676, 0.25, 0.8511], ["O", "4c", 0.2511, 0.25, 0.0006], ["O", "4c", 0.2761, 0.25, 0.7502]], "relaxed_in": "r²SCAN", "starting_structure": "a calculated one from the Materials Project"}, "ground_state": {"method": "r²SCAN", "program": "our DFT code", "energy_above_hull_meV_per_atom": 0, "magnetic_order": "none"}, "run_times": {"this_property": ["Our DFT code, r²SCAN DFPT permittivity and Born charges with their ground state (28 atoms, 32 k-points, further k-points of its own for the field's response): 62 s on 4 vCPUs (Intel Xeon 6975P-C).", "pydefect, image-charge correction: 2 s on 4 vCPUs (AMD EPYC).", "Its runs, timed or not, include those on its reference."]}}